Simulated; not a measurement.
{"formula": "CsRb2UF6", "space_group": "R3", "property": "relaxed structure and formation energy", "method": {"name": "r²SCAN+U (U = 1 eV on uranium)", "program": "dft", "known_error": "On oxides and halides of Ce and uranium in our tests, it missed measured formation enthalpies by 0.04 eV per atom on average."}, "notes": ["A learned potential took the relaxation's first steps, and DFT finished it. No distortion of lower symmetry was looked for, except any that an order of spins or orbitals brings, so the crystal may be unstable against one.", "The values with spin–orbit coupling rest on a further run, with no atom moved and the spins started along c. All the others leave it out.", "The hull is built from a list of measured and predicted phases of these elements, in the same method. Most of those were relaxed by a learned potential and then loosely by DFT, which in a few left the potential's cell as it was.", "The energies of the metals with a U, and of O₂, F₂ and Cl₂, each have a shift that is fitted to measured formation enthalpies.", "In our tests on fluorides of Cr and Co, the method favoured the metal's higher valence by about 0.2 eV per metal atom, which bears on the energy above the hull.", "A label such as Rb1 counts that element's sites, in the structure's order.", "The formation energy is relative to bcc Cs, bcc Rb, uranium's fitted energy and F₂'s fitted energy.", "Our list of phases has no other structure of this formula, so none was compared.", "The moments on uranium are the spins alone, without the orbital moment, which opposes the spin and is usually as large or larger. The real moments on uranium, and their order, may be quite different, or they may vanish.", "Uranium has no stable isotope, so this crystal is radioactive.", "The formation energy isn't corrected for spin–orbit coupling.", "In our tests on UO₂, CeO₂ and CeF₃, the gap in r²SCAN+U was about 1 to 3 eV too narrow (against the measured gaps in Chen and Kaltsoyannis, J. Phys. Chem. C 126, 11426, 2022; Lukens et al., Chemical Science, 2023; and Itoh et al., Journal of Luminescence, 2009).", "With spin–orbit coupling a gap in r²SCAN+U is usually too narrow, so it needn't be nearer the real one than the gap without.", "r²SCAN+U can choose the wrong magnetic order, or give one to a crystal that really has none."], "caution": "Some of these results are doubtful; see the notes after them.", "structure": {"cell": {"a": 6.943, "c": 17.463}, "sites": [["Cs", "3a", 0, 0, 0], ["Rb", "3a", 0, 0, 0.2225], ["Rb", "3a", 0, 0, 0.7322], ["U", "3a", 0, 0, 0.5125], ["F", "9b", 0.0583, 0.3476, 0.1181], ["F", "9b", 0.0866, 0.6745, 0.2676]], "relaxed_in": "r²SCAN+U (U = 1 eV on uranium)", "before_relaxation": {"source": "a calculated one from the Alexandria database", "space_group": "P1", "cell": {"a": 7.02, "b": 7.023, "c": 7.128, "alpha": 61.11, "beta": 60.7, "gamma": 60.05}, "sites": [["Cs", "1a", 0, 0, 0], ["Rb", "1a", 0.2233, 0.224, 0.324], ["Rb", "1a", 0.7324, 0.7328, 0.7995], ["U", "1a", 0.5108, 0.5128, 0.4628], ["F", "1a", 0.1841, 0.7678, 0.6387], ["F", "1a", 0.349, 0.5925, 0.2068], ["F", "1a", 0.4056, 0.1883, 0.6474], ["F", "1a", 0.5984, 0.845, 0.2089], ["F", "1a", 0.7575, 0.3954, 0.6526], ["F", "1a", 0.8472, 0.3622, 0.1954]]}}, "values": {"formation_energy_eV_per_atom": -3.321, "energy_above_hull_meV_per_atom": 45, "band_gap_eV": 0.72, "gap_is_direct": false, "least_direct_gap_eV": 0.75, "density_g_per_cm3": 4.48, "volume_Å3_per_atom": 24.3, "magnetic_order": "ferromagnetic", "kind_of_order_is_decided_in_this_method": false, "net_moment_μB_per_formula_unit": 3.0, "band_gap_with_spin_orbit_eV": 0.51, "dimensions_of_bonding": 3, "is_polar": true, "nearest_neighbours_Å": {"U–F": 2.33, "Rb–F": 2.73, "Cs–F": 2.92}, "neighbours": {"Cs": "6 F (3 at 2.92 and 3 at 3.04 Å) [CsF₆ octahedron, angles 79 to 106°]", "Rb1": "6 F (3 at 2.73 and 3 at 2.89 Å)", "Rb2": "6 F (3 at 2.82 and 3 at 2.88 Å)", "U": "6 F (3 at 2.33 and 3 at 2.34 Å) [UF₆ octahedron, angles 81 to 101°]", "F1": "1 U at 2.34 Å, 2 Rb at 2.82 and 2.89 Å and 1 Cs at 3.04 Å", "F2": "1 U at 2.33 Å, 2 Rb at 2.73 and 2.88 Å and 1 Cs at 2.92 Å"}, "shortest_distances_of_other_pairs_Å": {"Rb–U": 3.84, "Cs–Rb": 3.89}, "lowest_mixture_of_other_formulas": [{"formula": "RbUF4", "space_group": "Pnma", "share_of_atoms": 0.6, "formation_energy_eV_per_atom": -3.695, "structure_is_from": "our own calculations"}, {"formula": "CsF", "space_group": "Fm-3m", "share_of_atoms": 0.2, "formation_energy_eV_per_atom": -2.867, "structure_is_from": "the Materials Project"}, {"formula": "RbF", "space_group": "Fm-3m", "share_of_atoms": 0.2, "formation_energy_eV_per_atom": -2.881, "structure_is_from": "the Materials Project"}], "energy_above_that_mixture_meV_per_atom": 45}, "notes_on_the_results": {"notes": ["The lowest orders that were compared lie within 1 meV per magnetic atom of each other, so in this method the crystal would order only below about 10 K, if at all, unless other pairs of spins couple more strongly.", "The crystal's relaxation began in space group P1 with 10 atoms in the primitive cell, and ended within 0.03 Å of the higher symmetry of space group R3.", "The magnetic order is undecided, since the lowest states are too close to rank with confidence.", "Occupations of the f shells' natural orbitals, out of 1 for each spin, with U = 1 eV on uranium: U, majority 0.99 × 2, 0.98, 0.04 × 3, 0.00 and minority 0.04 × 3, 0.02 × 3, 0.00. These 5f orbitals are found without spin–orbit coupling, which would mix them, so the real states are combinations of them.", "The electrons with a U may settle in several states, and this is the lowest that a search found in this cell.", "The band gap is indirect, from the zone-boundary point k = (0, 0.5, 1) to Γ. Both edges of the gap belong to the majority spin. The least direct gap within one spin lies at Γ. Here k is in the reciprocal axes of the conventional cell.", "Spin–orbit coupling changes the gap by at most a third, and on average narrows the direct gaps by under a third of the least one, so the bands are taken not to be inverted by it."]}, "run_times": {"relaxation_and_ground_state": ["The learned potential PET-OMat, first guess at the structure, which DFT may not use (10 atoms): 13 s on 4 vCPUs (AMD EPYC).", "r²SCAN+U single point, 8 runs (10 atoms): from 35 s (3×3×3 k-mesh, spin-polarised, light settings) to 6.1 min (48 k-points, spin-polarised) on 4 vCPUs (Intel Xeon), summing to 14 min.", "r²SCAN+U single point, 5 runs (spin-polarised): from 17 s (20 atoms, 24 k-points, light settings) to 2.1 min (10 atoms, 192 k-points) on 16 vCPUs, summing to 4.6 min.", "r²SCAN+U search for the lowest filling of the orbitals, 2 runs (10 atoms, 12 k-points, spin-polarised, light settings): 30 to 80 s each on 4 vCPUs (Intel Xeon).", "r²SCAN+U relaxation, 4 runs (spin-polarised): from 3.1 min (10 atoms, 180 k-points, 2 steps) to 7.8 min (10 atoms, 100 k-points, 11 steps) on 16 vCPUs (Intel Xeon), summing to 19 min.", "r²SCAN+U single point with band energies, 3 runs (10 atoms, spin-polarised): from 17 s (48 k-points, bands at 17 k-points) to 2.9 min (180 k-points, bands at 53 k-points) on 16 vCPUs, summing to 5.0 min.", "r²SCAN+U+SOC single point with band energies, 2 runs (10 atoms, 48 k-points): 2.4 min (bands at 17 k-points) and 8.8 min (with a search for the band edges over many further k-points) on 16 vCPUs (Intel Xeon).", "Together these used 12 vCPU-hours."]}}